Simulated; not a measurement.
{"material": "amorphous Zn₄₂Ge₂₅In₁₇Al₁₆ oxide", "nominal_atomic_percent": {"Al": 6.63, "Ge": 10.35, "In": 7.04, "O": 58.59, "Zn": 17.39}, "how_its_cells_were_made": "The learned potential PET-MAD-S 1.6 cooled 6 melts of about 102 atoms (starting temperature 3200 to 3500 K) at 71 to 220 K/ps, with its pressure corrected to DFT's, to 45% of their starting temperature, and then to 300 K in a few ps. VASP, in r²SCAN+rVV10 without spin, then relaxed each glass's atoms and volume at 0 K. Springs kept the hot anions from pairing. So fast a quench leaves more disorder than a real glass has, and the composition may really crystallise or unmix.", "cell": "Number 2 of 6. One cell's values scatter about the glass's.", "atoms_in_the_cell": {"Al": 7, "Ge": 11, "In": 7, "O": 61, "Zn": 18}, "structure": {"method": "A learned potential's quench, last relaxed in r²SCAN+rVV10 by our DFT code.", "cubic_cell_side_angstrom": 10.892, "positions_angstrom": {"Al": [[6.8, 8.75, 7.77], [1.08, 1.21, 6.63], [1.64, 6.64, 8.75], [4.56, 10.32, 9.06], [10.65, 0.86, 1.88], [5.79, 3.88, 9.1], [8.62, 9.04, 5.37]], "Ge": [[10.31, 4.63, 8.1], [3.02, 2.34, 8.67], [9.2, 4.78, 2.12], [1.12, 9.05, 2.41], [7.17, 3.59, 6.0], [8.3, 9.17, 10.48], [5.12, 0.07, 1.38], [2.85, 10.17, 4.95], [7.77, 10.8, 2.77], [9.3, 10.7, 7.76], [2.78, 8.64, 10.65]], "In": [[6.64, 0.47, 6.4], [2.54, 4.72, 6.23], [5.22, 5.33, 3.66], [6.28, 3.14, 1.37], [2.82, 2.63, 2.88], [1.56, 5.7, 3.27], [0.57, 3.57, 10.86]], "O": [[5.16, 9.74, 2.62], [0.57, 7.39, 2.34], [9.17, 10.53, 9.68], [9.35, 10.57, 5.91], [9.42, 7.49, 5.39], [1.9, 2.19, 10.01], [0.71, 7.86, 7.8], [8.1, 1.1, 7.77], [10.2, 5.08, 0.71], [6.88, 0.58, 4.25], [2.67, 9.17, 1.51], [5.98, 5.51, 9.62], [4.87, 3.16, 3.2], [1.75, 10.18, 10.14], [9.92, 3.2, 9.0], [8.44, 6.29, 2.54], [6.67, 0.92, 1.65], [3.46, 6.35, 2.77], [4.02, 1.43, 1.29], [5.95, 7.35, 3.35], [4.11, 3.64, 8.78], [0.75, 5.16, 9.17], [10.37, 1.75, 0.39], [0.22, 4.77, 6.55], [5.87, 2.36, 5.99], [6.92, 9.2, 5.93], [10.82, 10.01, 1.59], [1.53, 7.39, 10.34], [5.88, 10.25, 7.96], [7.77, 9.52, 1.23], [9.52, 7.9, 10.45], [4.01, 8.94, 5.42], [3.5, 8.85, 8.93], [3.72, 0.79, 8.49], [10.29, 4.83, 3.57], [2.05, 2.62, 7.21], [0.29, 1.73, 5.21], [1.86, 6.53, 5.21], [7.03, 3.95, 7.74], [6.57, 2.72, 10.18], [7.06, 4.98, 4.94], [0.09, 0.41, 7.98], [8.76, 2.99, 5.65], [5.51, 5.03, 1.5], [1.48, 9.49, 4.05], [8.23, 9.28, 3.63], [3.52, 0.76, 4.32], [1.96, 3.86, 4.33], [2.1, 4.27, 1.4], [9.1, 5.92, 8.08], [7.0, 8.5, 9.56], [4.79, 10.16, 10.77], [8.69, 8.97, 7.62], [2.02, 10.6, 6.45], [9.24, 0.88, 2.94], [8.22, 3.39, 2.06], [5.86, 7.29, 7.51], [1.42, 1.32, 2.16], [4.05, 7.37, 0.15], [3.09, 6.25, 7.89], [4.42, 5.33, 5.6]], "Zn": [[0.29, 7.15, 5.92], [8.2, 2.42, 9.23], [7.51, 7.89, 2.34], [1.77, 9.6, 8.1], [9.32, 1.32, 4.85], [9.81, 7.66, 8.56], [8.65, 6.0, 4.5], [5.71, 8.92, 4.43], [4.17, 7.12, 6.32], [0.09, 0.43, 10.03], [10.8, 6.95, 0.58], [10.83, 3.58, 4.97], [2.38, 0.76, 0.49], [7.19, 5.97, 8.2], [5.25, 1.65, 4.24], [4.72, 6.87, 9.21], [3.7, 5.44, 1.0], [4.42, 7.92, 2.11]]}}, "density": {"method": "The volume that VASP's r²SCAN+rVV10 gave after the learned potential's quench.", "known_error": "It was 4% from the measured density (root mean square) in 45 oxide glasses and dense films.", "g_per_cm3": 5.07}, "thermal_conductivity": {"method": "Calculated by the harmonic theory of Allen and Feldman, in r²SCAN+rVV10 without spin, by our plane-wave PAW DFT code. That relaxed the cell's atoms again at its volume, to 0.003 eV/Å, and found its force constants by perturbation theory, at 500 eV and Γ. They were interpolated to 4×4×4 wavevectors, with the long-ranged forces of the Born charges. A mode's diffusivity sums its couplings to the others by the heat flux, and we gave that sum's delta function a Gaussian's standard deviation of 1 meV, which is four spacings of the lower half of the modes. The modes have Bose–Einstein statistics, and the structure is frozen at every temperature. Anharmonicity, the long free paths of sound waves, any electrons' heat and a film's interfaces are left out.", "known_error": "It usually reads low, and it failed its check on films. For about 55 bulk oxide glasses at room temperature, it gave a median 0.8 of the measured value, and 0.65 to 1.1 for eight in ten. About a quarter of those were measured as diffusivities, which we multiplied by our own heat capacities. For 19 oxide and nitride films the median was 0.8 too, but that range was 0.5 to 1.6, and it predicted the changes between one laboratory's films no better than assuming none. In–Zn and In–Ga–Zn oxides read 0.45 to 0.75, and no oxide of Hf or Zr could be checked. Other temperatures are nearly unchecked, and the cold values can be much lower still, as Si₃N₄'s was at 100 K.", "at_300_k_w_per_m_k": 0.728, "along_x_y_and_z_at_300_k_w_per_m_k": [0.735, 0.693, 0.756], "by_temperature_w_per_m_k": {"100 K": 0.419, "150 K": 0.547, "200 K": 0.63, "250 K": 0.688, "300 K": 0.728, "400 K": 0.778, "500 K": 0.806, "600 K": 0.823}}, "dielectric_response": {"method": "Perturbation theory in r²SCAN+rVV10 by our DFT code, on a shifted 2×2×2 mesh, with the ions' part from the harmonic modes at Γ. One soft mode can dominate that part in a cell.", "known_error": "These weren't themselves checked against measurements. In 356 oxide cells both constants were a median 2% above those of a method in VASP, whose static constant erred by about 25% against measured oxides. That one was 1.6 to 1.8 times too high for five of nine films with much La or Zr, and only 0.4 to 0.6 of the four highest measured constants, those of Nb₂O₅, SrTa₂O₆, LaLuO₃ and a bismuth borate.", "electronic_dielectric_constant": 3.59, "static_dielectric_constant": 12.4, "mean_born_charges_e": {"Al": 2.75, "Ge": 3.39, "In": 3.22, "O": -1.93, "Zn": 2.13}}, "notes_on_the_results": {"remarks": ["1 of the 6 melts showed Bragg peaks at first, and ended amorphous only when cooled again, faster."]}, "run_times": ["r²SCAN+rVV10 relaxation, perturbation theory with a field and Allen–Feldman sums in our DFT code (104 atoms): 684 s on 16 vCPUs (AMD EPYC)."]}